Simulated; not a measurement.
{"formula": "CuHg2AlS4", "space_group": "I-4", "property": "Seebeck coefficient against doping and temperature", "of": {"carriers": "holes"}, "method": {"name": "Boltzmann equation at a constant relaxation time, on r²SCAN's bands with spin–orbit coupling", "program": "The DFT code and BoltzTraP2 26.3.1", "known_error": "In our tests on 18 doped crystals with gaps under 1 eV in r²SCAN, it missed 76 measured coefficients by 24 μV/K in the median, and nine in ten by under 100."}, "notes": ["BoltzTraP2 interpolated the bands from 168 k-points that symmetry leaves distinct, and misses further points near the edges by about 2 meV.", "The undoped values hang on the gap, and the coefficient above all on the assumption that electrons and holes have the same relaxation time. At 300 K they hold only for a perfect crystal, since a real one's defects can outnumber so few carriers. At 300 K the coefficient can be tens of μV/K off, since the sums count no state over 18 kT from the Fermi level.", "Each mass is that of one parabolic band with as many holes and the same conductivity or Seebeck coefficient. Those are of the holes alone, and count the undoped crystal's own among them.", "The values without an axis are for grains of all orientations side by side.", "While one sign of carrier conducts, the coefficient depends on how the relaxation time changes with energy, and not on its length. The second set of values has scattering in proportion to the density of states, which in doped crystals missed measurements by more, nearly always falling short, and sometimes had the wrong sign.", "Doping only moves the Fermi level in the static crystal's bands, which is crude at 10²¹ per cm³. Phonon drag and polarons are left out, and whether the crystal can be so doped or so heated isn't calculated.", "The remaining notes are on the crystal's structure and ground state.", "r²SCAN puts Cu's and Ag's filled d levels too high, so such a compound's gap is typically 0.6 to 1.1 eV too narrow, and can close."], "caution": "Some of these results are doubtful; see the notes after them.", "values": {"net_doping_per_cm3": [1e+18, 1e+19, 1e+20, 1e+21], "seebeck_coefficient_microvolt_per_K": {"300 K": [606, 412, 238, 103], "600 K": [131, 528, 347, 169], "900 K": [-201, 81, 384, 206]}, "seebeck_coefficient_with_scattering_by_density_of_states_microvolt_per_K": {"300 K": [442, 253, 113, 40], "600 K": [-446, -114, 216, 85], "900 K": [-225, -303, -184, 112]}, "seebeck_coefficient_by_axis_microvolt_per_K": {"a": {"300 K": [600, 406, 235, 105], "600 K": [121, 528, 348, 172], "900 K": [-203, 76, 386, 209]}, "c": {"300 K": [619, 424, 246, 99], "600 K": [156, 526, 343, 161], "900 K": [-195, 93, 379, 199]}}, "conductivity_over_relaxation_time_1e18_per_ohm_m_s": {"300 K": [0.019, 0.19, 1.8, 17], "600 K": [0.033, 0.16, 1.6, 14], "900 K": [0.46, 0.29, 1.3, 12]}, "conductivity_over_relaxation_time_by_axis_1e18_per_ohm_m_s": {"a": {"300 K": [0.02, 0.2, 1.9, 17], "600 K": [0.035, 0.17, 1.6, 15], "900 K": [0.5, 0.31, 1.3, 12]}, "c": {"300 K": [0.017, 0.17, 1.7, 17], "600 K": [0.03, 0.15, 1.5, 13], "900 K": [0.4, 0.26, 1.2, 11]}}, "undoped_seebeck_coefficient_microvolt_per_K": {"300 K": -665, "600 K": -318, "900 K": -213}, "undoped_seebeck_coefficient_with_scattering_by_density_of_states_microvolt_per_K": {"300 K": -765, "600 K": -350, "900 K": -213}, "undoped_seebeck_coefficient_by_axis_microvolt_per_K": {"a": {"300 K": -668, "600 K": -321, "900 K": -215}, "c": {"300 K": -658, "600 K": -310, "900 K": -209}}, "undoped_conductivity_over_relaxation_time_1e18_per_ohm_m_s": {"300 K": 0.00018, "600 K": 0.061, "900 K": 0.52}, "undoped_conductivity_over_relaxation_time_by_axis_1e18_per_ohm_m_s": {"a": {"300 K": 0.0002, "600 K": 0.065, "900 K": 0.56}, "c": {"300 K": 0.00016, "600 K": 0.053, "900 K": 0.45}}, "undoped_carriers_of_each_sign_per_cm3": {"300 K": 760000000000000.0, "600 K": 3e+17, "900 K": 3.1e+18}, "fermi_level_below_the_valence_band_top_eV": {"300 K": [-0.1, -0.04, 0.03, 0.14], "600 K": [-0.28, -0.16, -0.04, 0.1], "900 K": [-0.4, -0.32, -0.14, 0.05]}, "conductivity_mass_in_electron_masses": {"300 K": [1.5, 1.5, 1.5, 1.6], "600 K": [1.8, 1.8, 1.8, 2.0], "900 K": [2.2, 2.2, 2.2, 2.4]}, "seebeck_mass_in_electron_masses": {"300 K": [2.4, 2.5, 2.9, 3.7], "600 K": [3.4, 3.4, 3.4, 3.6], "900 K": [3.4, 3.4, 3.4, 3.4]}, "highest_power_factor_over_relaxation_time_1e10_W_per_m_K2_s": {"300 K": 18, "600 K": 41, "900 K": 49}, "doping_at_that_power_factor_per_cm3": {"300 K": 1e+21, "600 K": 1e+21, "900 K": 1e+21}, "seebeck_coefficient_at_that_power_factor_microvolt_per_K": {"300 K": 105, "600 K": 169, "900 K": 206}, "gap_of_these_bands_eV": 0.47}, "structure": {"cell": {"a": 5.648, "c": 10.938}, "sites": [["Cu", "2a", 0, 0, 0], ["Hg", "2b", 0, 0, 0.5], ["Hg", "2c", 0, 0.5, 0.25], ["Al", "2d", 0, 0.5, 0.75], ["S", "8g", 0.2057, 0.2531, 0.8745]], "relaxed_in": "r²SCAN", "starting_structure": "a calculated one from the Alexandria database"}, "ground_state": {"method": "r²SCAN", "program": "dft", "energy_above_hull_meV_per_atom": 16, "magnetic_order": "none"}, "notes_on_the_results": {"notes": ["The undoped crystal's own electrons and holes change the coefficient by 10 μV/K or more up to 10¹⁹ per cm³ at 600 K and up to 10²⁰ at 900 K, and the second set's often at heavier doping and lower temperature too. Those values, of which some even have their sign reversed, hang on the gap, and on giving electrons and holes the same relaxation time. r²SCAN usually makes a gap too narrow. HSE06 gives these bands a gap of 1.33 eV.", "The bands have a gap of 0.47 eV, against a gap of 0.50 eV without spin–orbit coupling.", "Within 0.3 eV of their top, the valence bands have maxima at Γ (one valley), at Γ (one valley, 0.06 eV lower), at Γ (one valley, 0.14 eV lower), at the zone-boundary point k = (0.5, 0.5, 0.5) (2 valleys, with one spin, 0.18 eV lower) and further off at other points. Here k is in the reciprocal axes of the conventional cell. Valleys with a barrier of under 15 meV between them count as one. Where the coupling parts the spins, a valley that is named for a point may lie beside it.", "The highest power factor is sought among the dopings of 10¹⁷ to 10²¹ per cm³ that give the coefficient the carriers' own sign, and leave the Fermi level within 0.5 eV of the gap. At 600 and 900 K it is still rising at one of those limits."]}, "run_times": {"this_property": ["r²SCAN+SOC single point with band energies, 4 runs (8 atoms, 5×5×5 k-mesh): from 11 s (bands at 15 k-points) to 30 s (bands at 109 k-points) on 16 vCPUs (AMD EPYC), summing to 73 s.", "BoltzTraP2, band interpolation and Boltzmann transport (8 atoms, 12 bands, 168 irreducible k-points): 16 s on 4 vCPUs (AMD EPYC).", "BoltzTraP2, band interpolation and search for valleys (8 atoms, 12 bands, 168 irreducible k-points): 15 s on 4 vCPUs (AMD EPYC).", "Together these used 22 vCPU-minutes."]}}